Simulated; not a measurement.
{"formula": "BaPtAl", "space_group": "Pnma", "property": "electric field gradients and quadrupole couplings", "method": {"name": "r²SCAN", "program": "dft", "known_error": "These runs use's own PAW data, which differ from the ground state's."}, "notes": ["The gradients are for atoms at rest. Vzz is the tensor's principal value of largest size. A coupling is the size of eQVzz/h, for the isotope's tabulated quadrupole moment Q (Stone, IAEA, INDC(NDS)-0833, 2021).", "Spin–orbit coupling is left out, which can move the gradients at and beside Pt. In our tests it moved some heavy elements' by next to nothing, and Bi's in Bi₂Se₃ by over half.", "We haven't compared a gradient at Pt with measurement, so the known error doesn't cover it."], "caution": "Some of these results are doubtful; see the notes after them.", "structure": {"cell": {"a": 7.685, "b": 4.227, "c": 10.06}, "sites": [["Ba", "4c", 0.0333, 0.25, 0.1836], ["Pt", "4c", 0.3016, 0.25, 0.9209], ["Al", "4c", 0.1205, 0.25, 0.5321]], "relaxed_in": "r²SCAN", "starting_structure": "a guess, made by putting other elements into a known structure and scaling its cell"}, "values": {"sites": {"Ba": {"Vzz_1e21_V_per_m2": -3.75, "asymmetry": 0.73, "isotope": "137Ba", "quadrupole_coupling_size_MHz": 21.4, "highest_NQR_line_MHz": 11.6}, "Pt": {"Vzz_1e21_V_per_m2": 9.06, "asymmetry": 0.21, "Vzz_axis": "at 85° to its shortest bond (to Al)"}, "Al": {"Vzz_1e21_V_per_m2": 2.69, "asymmetry": 0.06, "isotope": "27Al", "quadrupole_coupling_size_MHz": 9.53, "highest_NQR_line_MHz": 2.86}}}, "ground_state": {"method": "r²SCAN", "program": "dft", "energy_above_hull_meV_per_atom": 87, "magnetic_order": "none"}, "notes_on_the_results": {"notes": ["By Löwdin's projections in the DFT code, Pt's d orbitals hold 9.13 electrons, and dxy + dx²−y² − (dxz + dyz)/2 − dz² is −0.05, with z along the axis of Vzz. These counts move charge from anions to cations, so they compare only between sites with like neighbours, and to about 0.03 electron. A positive imbalance makes Vzz more positive, but uneven p orbitals, which aren't counted, often outweigh it.", "The gradient at Pt is what is left of large parts that cancel.", "At Ba and Al, a coarser mesh of k-points may change the gradient by up to a quarter, or by 0.04 × 10²¹ V/m² where it is small.", "The remaining notes are on the crystal's structure and ground state.", "The crystal's relaxation moved far from the starting structure.", "The crystal lies 87 meV per atom above another structure of this formula, one built by analogy with a form of BaPtGa, in space group P2_13."]}, "run_times": {"this_property": ["r²SCAN single point with electric field gradients (12 atoms, 600 k-points): 43 s on 4 vCPUs (Intel Xeon).", "r²SCAN single point with electric field gradients on a coarser k-mesh as a check (12 atoms, 270 k-points): 20 s on 4 vCPUs (Intel Xeon).", "r²SCAN single point (12 atoms, 270 k-points): 7 s on 16 vCPUs (AMD EPYC).", "Together these used 6.1 vCPU-minutes."]}}